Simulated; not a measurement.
{"formula": "MnAlO(PO4)", "space_group": "P2_1/c", "property": "effective masses", "method": {"name": "r²SCAN+U without spin–orbit coupling or phonons, as the bare bands' conductivity masses, averaged over each edge's carriers at 300 K", "program": "The DFT code and BoltzTraP2 26.3.1"}, "notes": ["A carrier's mass is the harmonic mean over directions.", "The distance to the next band is the least at one k-point, among the states within 0.1 eV of the edge.", "The moments are held in their order, which a real crystal may have lost at 300 K. Another order, even of nearly the same energy, can halve or double a heavy mass.", "Values are capped at 50 mₑ. A heavier mass is only rough, and the interpolation's noise can make it far too light.", "These masses can depend strongly on the U, and with the same U two codes differed by a quarter in one of our tests. Real carriers in such a crystal may hop as small polarons, which are left out.", "The remaining notes are on the crystal's structure and ground state.", "In our tests on oxides of divalent Mn or Ni, the gap in r²SCAN with a U was mostly too narrow, by up to 1.8 eV.", "r²SCAN+U can choose the wrong magnetic order, or give one to a crystal that really has none."], "caution": "Some of these results are doubtful; see the notes after them.", "values": {"electron_mass_mₑ": 0.53, "electron_masses_by_direction_mₑ": {"at 6° from c": 0.51, "along b": 0.53, "at 6° from the normal to the bc plane": 0.54}, "electron_density_of_states_mass_mₑ": 0.52, "effective_density_of_conduction_states_at_300_K_per_cm3": 9.4e+18, "conduction_bottom_at": "Γ", "distance_to_the_next_conduction_band_of_its_spin_eV": 0.99, "hole_mass_mₑ": 19, "hole_masses_by_direction_mₑ": {"at 12° from [101]": 8.6, "at 3° from [10−1]": 35, "along b": "over 50"}, "hole_density_of_states_mass_mₑ": 11, "effective_density_of_valence_states_at_300_K_per_cm3": 9.4e+20, "valence_top_at": "Γ", "distance_to_the_next_valence_band_of_its_spin_eV": 0.35}, "structure": {"cell": {"a": 7.203, "b": 10.587, "c": 5.548, "beta": 97.37}, "sites": [["Mn", "4e", 0.0172, 0.1446, 0.1201], ["Al", "4e", 0.3586, 0.1739, 0.5715], ["P", "4e", 0.2256, 0.5955, 0.9237], ["O", "4e", 0.092, 0.6801, 0.0472], ["O", "4e", 0.1247, 0.5448, 0.6819], ["O", "4e", 0.2689, 0.2319, 0.2857], ["O", "4e", 0.2852, 0.0157, 0.5945], ["O", "4e", 0.3968, 0.6729, 0.8767]], "relaxed_in": "r²SCAN+U (U = 1.7 eV on Mn)", "starting_structure": "a guess, made by putting other elements into another crystal's structure, and relaxing or resizing it with learned potentials"}, "ground_state": {"method": "r²SCAN+U", "program": "dft", "energy_above_hull_meV_per_atom": 0, "magnetic_order": "antiferromagnetic"}, "notes_on_the_results": {"notes": ["Holes, whose edge lies at Γ: 8.57 mₑ at 12° from [101], 34.7 at 3° from [10−1] and 76 along b, with a harmonic mean of 18.9. Their density-of-states mass, with all bands and valleys, is 11.2 mₑ. At the edge's own wavevector, the next band of its spin lies 0.53 eV lower. Among the states within 0.1 eV of the edge, that vertical distance falls to about 0.35 eV."], "on_the_method": {"known_error": "We have no test on magnets or on bands as narrow as its holes', whose masses depend strongly on the functional and the U, and whose real carriers often hop as small polarons."}}, "run_times": {"this_property": ["r²SCAN+U single point with band energies, 5 runs (32 atoms, 108 k-points, spin-polarised): from 64 s (bands at 62 k-points) to 2.7 min (bands at 320 k-points) on 16 vCPUs (AMD EPYC), summing to 8.4 min.", "BoltzTraP2, band interpolation and Boltzmann transport (32 atoms, 6 bands, 587 irreducible k-points): 6 s on 4 vCPUs (AMD EPYC).", "Together these used 2.2 vCPU-hours."]}}